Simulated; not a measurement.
{"formula": "Mg2GeO4", "space_group": "Imma", "property": "elastic stiffness", "method": {"name": "r²SCAN, from the stresses under strains of about 1% with the atoms relaxed, at 0 K", "program": "dft", "known_error": "In our tests of r²SCAN on semiconductors and insulators without moments, the bulk modulus was typically 6% from the measured one (167 crystals), and the shear modulus 4%, mostly too high (57)."}, "notes": ["The constants are the independent ones, in Voigt's notation, with x along a and y in the plane of a and b.", "The first three moduli are a polycrystal's, as Hill's means of Reuss's and Voigt's bounds, and they give the sound speeds and the Debye temperature. The hydrostatic bulk modulus is a single crystal's, in the limit of zero pressure. The minimum conductivity is Cahill's estimate of what vibrations alone would carry in the same solid fully disordered, at high temperature, and isn't the crystal's.", "An elastically stable crystal can still have unstable vibrations.", "The remaining notes are on the crystal's structure and ground state.", "The gap in r²SCAN is typically 20 to 30% too narrow, by our tests."], "values": {"bulk_modulus_GPa": 163, "shear_modulus_GPa": 83.6, "young_modulus_GPa": 214, "poisson_ratio": 0.28, "elastically_stable": true, "elastic_constants_GPa": {"C11": 271, "C12": 60.3, "C13": 135, "C22": 327, "C23": 123, "C33": 240, "C44": 121, "C55": 112, "C66": 48.2}, "density_g_per_cm3": 4.26, "hydrostatic_bulk_modulus_GPa": 163, "bulk_modulus_bounds_GPa": [163, 164], "shear_modulus_bounds_GPa": [76.4, 90.8], "universal_anisotropy_index": 0.95, "bulk_over_shear_modulus": 1.95, "young_moduli_along_x_y_z_GPa": [195, 263, 146], "linear_compressibilities_along_x_y_z_per_TPa": [2.34, 1.93, 1.87], "longitudinal_sound_speed_km_per_s": 8.04, "transverse_sound_speed_km_per_s": 4.43, "mean_sound_speed_km_per_s": 4.94, "debye_temperature_K": 675, "minimum_lattice_thermal_conductivity_W_per_m_K": 2.0}, "measured": ["Measured on Mg2GeO4 (phase not stated): bulk modulus 179 GPa.", "Measured on Mg2GeO4 (olivine, Pnma): bulk modulus 120 GPa (single crystal, 298 K, adiabatic).", "Measured on Mg2GeO4 (Pnma): bulk modulus 124.6 GPa (powder, synchrotron XRD in a diamond-anvil cell).", "Measured on Mg2GeO4 (olivine, Pnma): density 4.029 g/cm³ (single crystal, 298 K).", "Measured on Mg2GeO4 (olivine, Pnma): density 4.04 g/cm³.", "Measured on Mg2GeO4 (Pnma): longitudinal speed of sound 7.4 km/s (polycrystal, 98.3% dense, 293 K, ultrasonic).", "Measured on Mg2GeO4 (olivine structure, Pnma): longitudinal speed of sound 7.4 km/s (polycrystal, bulk density 4.028 g/cm3).", "Measured on Mg2GeO4 (olivine structure, Pnma): longitudinal speed of sound 7.31 km/s (polycrystal, bulk density 4.038 g/cm3).", "Measured on Mg2GeO4 (spinel, Fd-3m): shear modulus 110 GPa (single crystal, 298 K).", "Measured on Mg2GeO4 (olivine structure, Pnma): transverse speed of sound 4.16 km/s (polycrystal, bulk density 4.038 g/cm3).", "Measured on Mg2GeO4 (olivine structure, Pnma): transverse speed of sound 4.22 km/s (polycrystal, bulk density 3.97 g/cm3)."], "structure": {"cell": {"a": 5.891, "b": 5.871, "c": 8.355}, "sites": [["Mg", "4c", 0.25, 0.25, 0.25], ["Mg", "4e", 0, 0.25, 0.6396], ["Ge", "4a", 0, 0, 0], ["O", "8h", 0, 0.0141, 0.2208], ["O", "8i", 0.2221, 0.25, 0.0007]], "relaxed_in": "r²SCAN", "starting_structure": "a guess, made by putting other elements into another crystal's structure, and relaxing or resizing it with learned potentials"}, "ground_state": {"method": "r²SCAN", "program": "dft", "energy_above_hull_meV_per_atom": 52, "magnetic_order": "none"}, "notes_on_the_results": {"notes": ["The remaining notes are on the crystal's structure and ground state.", "The crystal lies 52 meV per atom above another structure of this formula, a measured one (COD 9010486) in space group Fd-3m."]}, "run_times": {"this_property": ["r²SCAN relaxation in a fixed cell for the elastic constants, 7 runs (14 atoms, 5×5×5 k-mesh): from 6 s (1 step) to 12 s (4 steps) on 16 vCPUs (AMD EPYC), summing to 67 s."]}}